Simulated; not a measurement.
{"formula": "C17H20N2", "space_group": "P2_1", "property": "refractive index and optical absorption", "method": {"name": "r²SCAN+rVV10 by independent particles, moved to HSE06's gap, without excitons, local fields, phonons or spin–orbit coupling", "program": "dft", "known_error": "In our tests on three crystals of molecules or rare-gas atoms the refractive index was 6 to 9% too high, partly because their relaxed cells are denser than the measured ones."}, "notes": ["Local fields, which are strong in a molecule or a molecular ion, would lower the index most along its bonds, and can halve the birefringence.", "The onsets rest on HSE06's gap, which is too narrow in such crystals, and leave out excitons, which lower a real edge and so take back much of that error, or reverse it. In our two tests, that gap lay 0.3 and 0.4 eV above the measured edge of absorption.", "Coordinates of k are in the reciprocal axes of the conventional cell.", "The remaining notes are on the crystal's structure and ground state.", "In a crystal of molecules, the gap in r²SCAN+rVV10 was typically 35 to 45% narrower than by G₀W₀ in our tests."], "structure": {"cell": {"a": 8.474, "b": 5.972, "c": 13.293, "beta": 90.31}, "sites": [["C", "2a", 0.028, 0, 0.3054], ["C", "2a", 0.0613, 0.8364, 0.3781], ["C", "2a", 0.0641, 0.4535, 0.7842], ["C", "2a", 0.093, 0.2135, 0.3194], ["C", "2a", 0.1235, 0.0571, 0.9655], ["C", "2a", 0.1574, 0.8816, 0.4595], ["C", "2a", 0.1907, 0.2616, 0.4], ["C", "2a", 0.2008, 0.24, 0.9034], ["C", "2a", 0.2275, 0.0953, 0.4722], ["C", "2a", 0.3069, 0.6475, 0.1686], ["C", "2a", 0.3515, 0.9683, 0.6285], ["C", "2a", 0.373, 0.3643, 0.5756], ["C", "2a", 0.3742, 0.2009, 0.8814], ["C", "2a", 0.3841, 0.8486, 0.1892], ["C", "2a", 0.3892, 0.4747, 0.1225], ["C", "2a", 0.4524, 0.0014, 0.9029], ["C", "2a", 0.4583, 0.374, 0.8357], ["H", "2a", 0.0086, 0.6718, 0.3702], ["H", "2a", 0.0002, 0.1006, 0.9785], ["H", "2a", 0.0655, 0.3445, 0.2653], ["H", "2a", 0.0853, 0.5992, 0.8334], ["H", "2a", 0.1257, 0.8983, 0.9248], ["H", "2a", 0.1753, 0.7526, 0.5155], ["H", "2a", 0.1822, 0.0329, 0.038], ["H", "2a", 0.1938, 0.3993, 0.9453], ["H", "2a", 0.1835, 0.6285, 0.1877], ["H", "2a", 0.2438, 0.9324, 0.6709], ["H", "2a", 0.2369, 0.4294, 0.4073], ["H", "2a", 0.2771, 0.4569, 0.6121], ["H", "2a", 0.3212, 0.9841, 0.2257], ["H", "2a", 0.3308, 0.3173, 0.1062], ["H", "2a", 0.3949, 0.8132, 0.595], ["H", "2a", 0.3916, 0.8652, 0.9402], ["H", "2a", 0.3983, 0.5303, 0.8184], ["H", "2a", 0.4402, 0.0292, 0.6812], ["H", "2a", 0.409, 0.4551, 0.5084], ["H", "2a", 0.4738, 0.3594, 0.6266], ["N", "2a", 0.1148, 0.2592, 0.8084], ["N", "2a", 0.3264, 0.1372, 0.5514]], "relaxed_in": "r²SCAN+rVV10", "starting_structure": "a measured one from the Crystallography Open Database"}, "values": {"refractive_index_at_long_wavelengths": 1.82, "electronic_permittivity": 3.33, "refractive_index_at_589_nm": 1.91, "refractive_index_at_589_nm_by_polarisation": {"at 42° from a": 1.69, "along b": 1.88, "at 43° from c": 2.14}, "birefringence_at_long_wavelengths": 0.313, "birefringence_at_589_nm": 0.442, "abbe_number": 10, "onset_of_direct_absorption_at_1_per_μm_eV": 3.53, "onset_above_band_gap_eV": 0.04, "onset_of_direct_absorption_at_10_per_μm_eV": 3.53, "direct_absorption_at_589_nm_per_μm": 0, "efficiency_of_an_ideal_solar_cell_0.5_μm_thick_by_direct_absorption_percent": 1.1}, "ground_state": {"method": "r²SCAN+rVV10", "program": "dft", "energy_above_hull_meV_per_atom": 149, "magnetic_order": "none"}, "notes_on_the_results": {"notes": ["Every transition is moved up by 0.72 eV, which makes the least direct gap 3.53 eV, as in HSE06. The band gap in HSE06 is 3.49 eV, and without phonons nothing is absorbed between the two.", "The transition across r²SCAN+rVV10's least direct gap, at a point near k = (0.2, 0.25, −0.05), is allowed: its Kane energy 2|p|²/m is 1.31 eV, as a mean over polarisations.", "Some polarisation reaches 1 per μm at 3.53 eV, and at 4.26 eV all of them do, a spread of 0.73 eV. The first polarisation lies at 37° from c and the last at 31° from c, 68° apart. In between, the strongest absorption falls back to 0.00 per μm, at 4.05 eV.", "Up to 11 eV, the mean ε₂, smoothed by 0.1 eV, has peaks of 6.9 at 3.6 eV, 1.5 at 4.5 eV, 4.8 at 6.1 eV and 1.7 at 7.7 eV.", "The remaining notes are on the crystal's structure and ground state.", "Its volume ends 5% smaller than in the measured structure from which it began. The calculation leaves out thermal and zero-point expansion."]}, "run_times": {"this_property": ["HSE06 single point with band energies (78 atoms, 18 k-points, bands at 8 k-points): 85 s on 32 vCPUs (Intel Xeon).", "r²SCAN+rVV10 single point with independent-particle optics (78 atoms, 32 k-points, 16-point k-mesh for the optics, 271 bands, k·p interpolation between the k-points): 89 s on 16 vCPUs (Intel Xeon).", "r²SCAN+rVV10 single point with independent-particle optics (78 atoms, 32 k-points, 1 k-point for the optics, 105 empty bands): 59 s on 16 vCPUs (Intel Xeon).", "Together these used 85 vCPU-minutes."]}}